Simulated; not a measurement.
{"formula": "Sb2Se3", "space_group": "Pnma", "property": "sound speeds, the Debye temperature, and rough estimates of the thermal conductivity", "method": {"name": "Christoffel's equation for sound, starting from the crystal as relaxed in LDA", "program": "dft", "run_in": "LDA", "by_quantity": ["Debye temperature, longitudinal speed of sound, transverse speed of sound: LDA, from the elastic constants"], "in_general": "The elastic constants, from strained cells in the ground state's own method, give the speeds and the Debye temperature. Cahill's model gives the conductivity of a glass, and Slack's formula a rough one for the crystal, with no scattering calculated and the anharmonicity guessed from Poisson's ratio. In our test on 51 measured crystals, with r²SCAN's elastic constants, Slack's was typically off by a factor of 2.6, either way. The ground state's own program gives the stresses. Our own scripts fit the elastic constants to them, and apply the published formulas.", "caveats": ["LDA has no long-range dispersion forces, so any speed that rests on contacts between neutral layers, chains or molecules is unsure."]}, "notes": ["LDA has no long-range dispersion forces, so any speed that rests on contacts between neutral layers, chains or molecules is unsure."], "values": {"longitudinal_sound_speed_of_a_polycrystal_in_km/s": 3.03, "shear_sound_speed_of_a_polycrystal_in_km/s": 1.63, "Debye_mean_of_the_sound_speeds_in_km/s": 1.78, "highest_sound_speed_in_any_direction_in_km/s": 3.73, "lowest_sound_speed_in_any_direction_in_km/s": 1.06, "acoustic_impedance_of_a_polycrystal_in_MRayl": 18.9, "Debye_temperature_from_the_elastic_constants_in_K": 180, "least_lattice_thermal_conductivity_at_300_K_by_Cahill's_model_in_W/(m_K)": 0.39, "lattice_thermal_conductivity_at_300_K_by_Slack's_formula_in_W/(m_K)": 0.8}, "structure": {"cell": {"a": 11.533, "b": 3.955, "c": 11.222}, "sites": [["Sb", "4c", 0.0197, 0.25, 0.1714], ["Sb", "4c", 0.3474, 0.25, 0.9617], ["Se", "4c", 0.0552, 0.25, 0.6326], ["Se", "4c", 0.2167, 0.25, 0.3024], ["Se", "4c", 0.3706, 0.25, 0.5534]], "relaxed_in": "LDA", "starting_structure": "a measured one from the Crystallography Open Database"}, "notes_on_the_results": {"notes": ["Sound, from the elastic constants by the DFT code's LDA: in a polycrystal 3.03 km/s lengthwise and 1.63 in shear, from a bulk modulus of 34.9 GPa, a shear modulus of 16.6 GPa and a density of 6.23 g/cm³. Its acoustic impedance is 18.9 MRayl.", "The three waves' speeds in km/s are 2.52, 1.80 and 1.06 along a; 3.73, 2.08 and 1.06 along b; 3.21, 2.08 and 1.80 along c. Over all directions they range from 1.06 to 3.73.", "Debye temperature: 180 K, from a mean speed of 1.78 km/s, which is over the single crystal's directions and weights the slowest waves most.", "Cahill's model gives 0.39 W/(m K) at 300 K for the conductivity that its lattice would have as a glass, which is roughly the least that it could have.", "Slack's formula gives 0.77 W/(m K) at 300 K, for 20 atoms in the primitive cell and a Grüneisen parameter of 1.74, which is only guessed from Poisson's ratio, 0.29. No scattering of phonons was calculated."]}, "run_times": {"this_calculation": ["LDA relaxation in a fixed cell for the elastic constants, 7 runs (20 atoms, 108 k-points): from 94 s (3 steps) to 3.9 min (6 steps) on 16 vCPUs (Intel Xeon), summing to 19 min.", "LDA single point for the elastic constants (20 atoms, 108 k-points): 46 s on 4 vCPUs (Intel Xeon).", "Together these used 5.1 vCPU-hours."]}}